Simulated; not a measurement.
{"formula": "Cu3Au", "space_group": "Pm-3m", "property": "vacancy", "of": {"defect": "Cu vacancy", "charge": 0}, "method": {"name": "r²SCAN supercell, relaxed in a fixed cell", "program": "dft", "known_error": "In 25 pure metals the vacancy's energy was 0.3 eV from the measured one on average and up to 1.1 eV off; no alloy or metallic compound was checked, and of magnetic compounds only two oxides, whose O vacancies were 0.3 and 0.9 eV too high."}, "notes": ["It is in a supercell of 64 atoms that repeats every 10.6 Å.", "In the compound the chemical potential of Cu is at most its element's, and wherever it is lower, the vacancy costs less by as much.", "The values leave out spin–orbit coupling."], "values": {"formation_energy_with_its_atom_put_in_its_element_eV": 0.75, "the_same_with_no_atom_moved_eV": 0.8, "element_as": "fcc Cu (space group Fm-3m)", "change_of_net_moment_muB": 0.0}, "structure": {"cell": {"a": 3.734}, "sites": [["Cu", "3c", 0, 0.5, 0.5], ["Au", "1a", 0, 0, 0]], "relaxed_in": "r²SCAN", "starting_structure": "a measured one from the Crystallography Open Database"}, "ground_state": {"method": "r²SCAN", "program": "dft", "energy_above_hull_meV_per_atom": 0, "magnetic_order": "none"}, "notes_on_the_results": {"notes": ["Relaxing moves the nearest atoms: 8 Cu by 0.01 Å outwards on average; 4 Au by 0.07 Å inwards on average.", "A learned potential (PET-OMat) gave DFT its first guess, and found no other low minimum by pushing the atoms around this vacancy."]}, "run_times": {"this_property": ["The learned potential PET-OMat, relaxations of a supercell with a vacancy (63 atoms, 1 defect position): 29 s on 16 vCPUs (AMD EPYC).", "r²SCAN relaxation in a fixed cell, 2 runs (3×3×3 k-mesh, 4 steps): 2.0 min (64 atoms) and 2.2 min (63 atoms) on 16 vCPUs (AMD EPYC).", "r²SCAN single point, 4 runs (63 atoms): from 34 s (3×3×3 k-mesh) to 3.8 min (6×6×6 k-mesh) on 16 vCPUs (AMD EPYC), summing to 8.4 min.", "r²SCAN single point, 2 runs (4 atoms): 3 s (432 k-points) and 10 s (3,456 k-points) on 4 vCPUs (Intel Xeon).", "Together these used 3.5 vCPU-hours.", "Its runs, timed or not, include those on the perfect crystal, but not any shared ones behind its element's energy."]}}